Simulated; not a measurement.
{"formula": "RbGeCl3", "space_group": "P2_1/m", "property": "electric field gradients and quadrupole couplings", "method": {"name": "r²SCAN+rVV10", "program": "dft", "known_error": "In our tests on 74 crystals, 83 quadrupole couplings of various elements lay typically 10% from the measured ones, and within 25% four times in five, though small ones can be far off."}, "notes": ["The gradients are for atoms at rest. Vzz is the tensor's principal value of largest size. A coupling is the size of eQVzz/h, for the isotope's tabulated quadrupole moment Q (Stone, IAEA, INDC(NDS)-0833, 2021). A site's number counts its element's sites in the structure's order.", "The remaining notes are on the crystal's structure and ground state.", "The gap of a halide in r²SCAN+rVV10 is typically 25 to 35% too narrow, by our tests."], "values": {"sites": {"Rb": {"Vzz_1e21_V_per_m2": -1.28, "asymmetry": 0.1, "isotope": "87Rb", "quadrupole_coupling_size_MHz": 4.12, "highest_NQR_line_MHz": 2.06}, "Ge": {"Vzz_1e21_V_per_m2": -11.5, "asymmetry": 0.1, "isotope": "73Ge", "quadrupole_coupling_size_MHz": 54.3, "highest_NQR_line_MHz": 9.04}, "Cl1": {"Vzz_1e21_V_per_m2": 14.4, "asymmetry": 0.13, "Vzz_axis": "along a (towards a neighbouring Ge)", "isotope": "35Cl", "quadrupole_coupling_size_MHz": 28.5, "highest_NQR_line_MHz": 14.3}, "Cl2": {"Vzz_1e21_V_per_m2": 14.4, "asymmetry": 0.04, "Vzz_axis": "towards a neighbouring Ge", "isotope": "35Cl", "quadrupole_coupling_size_MHz": 28.4, "highest_NQR_line_MHz": 14.2}}}, "structure": {"cell": {"a": 5.763, "b": 6.871, "c": 7.739, "beta": 105.33}, "sites": [["Rb", "2e", 0.1772, 0.25, 0.2896], ["Ge", "2e", 0.4234, 0.25, 0.8808], ["Cl", "2e", 0.8236, 0.25, 0.8674], ["Cl", "4f", 0.3075, 0.0021, 0.6741]], "relaxed_in": "r²SCAN+rVV10", "starting_structure": "a calculated one from the Alexandria database"}, "ground_state": {"method": "r²SCAN+rVV10", "program": "dft", "energy_above_hull_meV_per_atom": 0, "magnetic_order": "none"}, "notes_on_the_results": {"notes": ["By Löwdin's projections, Cl1's p orbital along the axis of Vzz holds 1.62 electrons, and the two across it 1.93 each on average; Cl2's p orbital along the axis of Vzz holds 1.62 electrons, and the two across it 1.93 each on average. These counts move charge from anions to cations, so they compare only between sites with like neighbours, and to about 0.03 electron. In our tests such counts followed large changes of a gradient, but not always those of about 10%.", "The remaining notes are on the crystal's structure and ground state.", "The crystal's relaxation began in space group P2_1/c with 20 atoms in the primitive cell, and ended within 0.03 Å of the higher symmetry of space group P2_1/m."]}, "run_times": {"this_property": ["r²SCAN+rVV10 single point with electric field gradients (10 atoms, 150 k-points): 8 s on 16 vCPUs (Intel Xeon).", "r²SCAN+rVV10 single point (10 atoms, 150 k-points): 15 s on 16 vCPUs (Intel Xeon).", "Together these used 6.1 vCPU-minutes."]}}